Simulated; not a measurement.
{"formula": "LiTiSn(PO4)3", "space_group": "R3c", "property": "Bader charges", "method": {"name": "r²SCAN, with Bader's analysis of the density", "program": "our DFT code", "known_error": "In our tests on over 100 crystals, our DFT code's and VASP's mean charges of an element differed by 0.01 e in the median, and by about 0.3 e at most, in perchlorates, where our DFT code's match a calculation with all the electrons."}, "notes": ["Sites are numbered by element in the order of the structure's list, and are given only where an element's atoms differ by 0.05 e or more.", "A Bader charge is not an oxidation state: in a salt it's usually smaller, and in an alloy it also counts how the atoms share the space.", "Our own script averages the atoms' charges, and gives any maximum of the density on a bond between two like atoms of a non-metal or metalloid to those atoms.", "The values leave out spin–orbit coupling.", "The remaining notes are on the crystal's structure and ground state.", "In a wide-gap oxide of Ti, V, Nb, Ta, Mo or W, the gap in r²SCAN is typically 0 to 15% below the measured edge of absorption, by our tests."], "structure": {"cell": {"a": 8.62, "c": 21.087}, "sites": [["Li", "6a", 0, 0, 0.0039], ["Ti", "6a", 0, 0, 0.1404], ["Sn", "6a", 0, 0, 0.3567], ["P", "18b", 0.0051, 0.2956, 0.2477], ["O", "18b", 0.0056, 0.1896, 0.189], ["O", "18b", 0.0173, 0.1889, 0.9185], ["O", "18b", 0.1336, 0.4701, 0.975], ["O", "18b", 0.1734, 0.4816, 0.2445]], "relaxed_in": "r²SCAN", "starting_structure": "a calculated one from the Materials Project"}, "values": {"mean_charges_e": {"Li": 0.93, "Ti": 2.47, "Sn": 2.8, "P": 3.92, "O": -1.5}, "charges_of_unlike_sites_e": {"O1": -1.45, "O2": -1.52, "O3": -1.52, "O4": -1.5}, "mean_basin_volumes_Å3": {"Li": 3.8, "Ti": 6.9, "Sn": 9.2, "P": 2.8, "O": 16.2}}, "ground_state": {"method": "r²SCAN", "program": "our DFT code", "energy_above_hull_meV_per_atom": 7, "magnetic_order": "none"}, "run_times": {"this_property": ["Our DFT code, r²SCAN single point with Bader charges (36 atoms, 108 k-points): 30 s on 16 vCPUs (Intel Xeon)."]}}